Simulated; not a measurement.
{"formula": "Pd4Au4Bi", "space_group": "I4/mmm", "property": "plasma frequency and Fermi velocity", "method": {"name": "r²SCAN", "program": "The DFT code and BoltzTraP2 26.3.1", "known_error": "In our tests on 28 metals, its plasma frequencies missed the measured ones by 13% in the median and were mostly too high, most of all in the magnets Fe and FeSn, at 1.7 and 2.6 times the measured."}, "notes": ["BoltzTraP2 interpolated the bands from 828 irreducible k-points. The sums over the Fermi surface are at 300 K, without spin–orbit coupling. The plasma frequency is Drude's, unscreened. All electrons are taken to have one mean free path λ, which isn't calculated. Correlations that make electrons heavier are left out."], "structure": {"cell": {"a": 8.763, "c": 4.023}, "sites": [["Pd", "8h", 0.3313, 0.3313, 0], ["Au", "8i", 0.3357, 0, 0], ["Bi", "2a", 0, 0, 0]], "relaxed_in": "r²SCAN", "starting_structure": "a calculated one from the Alexandria database"}, "values": {"plasma_frequency_eV": 4.36, "rms_fermi_velocity_1e5_m_per_s": 6.04, "resistivity_times_mean_free_path_1e-16_ohm_m2": 17.8, "lowest_plasma_frequency_eV": 4.12, "highest_plasma_frequency_eV": 4.79, "resistivity_times_mean_free_path_along_best_axis_1e-16_ohm_m2": 14.2, "resistivity_times_mean_free_path_along_worst_axis_1e-16_ohm_m2": 20.4}, "ground_state": {"method": "r²SCAN", "program": "dft", "energy_above_hull_meV_per_atom": 40, "magnetic_order": "none"}, "notes_on_the_results": {"notes": ["The plasma frequency is 4.12 eV in the ab plane and 4.79 along c, with a root mean square of 4.36. On their own k-mesh, these sums have 0.34 states per eV and atom at the Fermi level.", "The resistivity times λ is 20.4 × 10⁻¹⁶ Ω m² in the ab plane and 14.2 along c, with a harmonic mean of 17.8."]}, "run_times": {"this_property": ["r²SCAN single point with band energies (9 atoms, 320 k-points, bands at 78 k-points): 20 s on 4 vCPUs (AMD EPYC).", "r²SCAN single point with band energies, 6 runs (9 atoms, 320 k-points): from 11 s (bands at 150 k-points) to 21 s (bands at 828 k-points) on 16 vCPUs (AMD EPYC), summing to 94 s.", "BoltzTraP2, band interpolation and Boltzmann transport, 4 runs (9 atoms, 5 bands): from 6 s (78 irreducible k-points) to 10 s (828 irreducible k-points) on 4 vCPUs (Intel Xeon), summing to 34 s.", "Together these used 29 vCPU-minutes."]}}